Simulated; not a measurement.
{"formula": "CsNd2Ag3Te5", "space_group": "Cmcm", "property": "electric field gradients and quadrupole couplings", "method": {"name": "r²SCAN+rVV10", "program": "our DFT code", "known_error": "In our tests on 74 crystals, 83 quadrupole couplings of various elements lay typically 10% from the measured ones, and within 25% four times in five, though small ones can be far off."}, "notes": ["The gradients are for atoms at rest. Vzz is the tensor's principal value of largest size. A coupling is the size of eQVzz/h, for the isotope's tabulated quadrupole moment Q (Stone, IAEA, INDC(NDS)-0833, 2021). A site's number counts its element's sites in the structure's order.", "Spin–orbit coupling is left out, which can move the gradients at and beside Te. In our tests it moved some heavy elements' by next to nothing, and Bi's in Bi₂Se₃ by over half.", "Any hyperfine field from the 4f moments of Nd is left out.", "The remaining notes are on the crystal's structure and ground state.", "Nd is calculated as trivalent, with its 4f electrons held in the core, so their moment and levels are left out. Its PAW file is pslibrary's, regenerated with an added f projector that was set by agreement with VASP.", "r²SCAN+rVV10 puts Cu's and Ag's filled d levels too high, so such a compound's gap is typically 0.6 to 1.1 eV too narrow, and can close.", "With spin–orbit coupling a gap in r²SCAN+rVV10 is usually too narrow, so it needn't be nearer the real one than the gap without.", "The ground state's values with spin–orbit coupling are our DFT code's without it, plus the changes that VASP finds in r²SCAN, since our DFT code can't add it with our PAW files that hold 4f electrons in the core."], "caution": "Some of these results are doubtful; see the notes after them.", "structure": {"cell": {"a": 4.612, "b": 16.144, "c": 18.847}, "sites": [["Cs", "4c", 0, 0.0583, 0.25], ["Ag", "4c", 0, 0.34, 0.25], ["Ag", "8f", 0, 0.4146, 0.5277], ["Nd", "8f", 0, 0.1909, 0.5935], ["Te", "4c", 0, 0.7443, 0.25], ["Te", "8f", 0, 0.1714, 0.0731], ["Te", "8f", 0, 0.4411, 0.1209]], "relaxed_in": "r²SCAN+rVV10", "starting_structure": "a measured one from the Crystallography Open Database"}, "values": {"sites": {"Cs": {"Vzz_1e21_V_per_m2": 3.67, "asymmetry": 0.76, "Vzz_axis": "along a", "isotope": "133Cs", "quadrupole_coupling_size_MHz": 0.304, "highest_NQR_line_MHz": 0.061}, "Ag1": {"Vzz_1e21_V_per_m2": -7.01, "asymmetry": 0.35}, "Ag2": {"Vzz_1e21_V_per_m2": 1.82, "asymmetry": 0.16}, "Nd": {"Vzz_1e21_V_per_m2": null}, "Te1": {"Vzz_1e21_V_per_m2": 12.4, "asymmetry": 0.98}, "Te2": {"Vzz_1e21_V_per_m2": -17.6, "asymmetry": 0.72}, "Te3": {"Vzz_1e21_V_per_m2": 28.2, "asymmetry": 0.32}}}, "ground_state": {"method": "r²SCAN+rVV10", "program": "our DFT code", "energy_above_hull_meV_per_atom": 0, "magnetic_order_without_4f_moments": "none"}, "notes_on_the_results": {"notes": ["In 10²¹ V/m², Vzz comes out as −4.52 (asymmetry 0.37) at Nd. That isn't given as a value, since the 4f electrons are frozen as a round shell, which leaves out their own gradient.", "Where the asymmetry is near 1, Vzz's sign and axis say little.", "The remaining notes are on the crystal's structure and ground state.", "The ground state's band edges weren't searched for again with spin–orbit coupling, so its gap with that may be too wide."]}, "run_times": {"this_property": ["Our DFT code, r²SCAN+rVV10 single point with electric field gradients (22 atoms, 54 k-points): 34 s on 16 vCPUs (AMD EPYC)."]}}